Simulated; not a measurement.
{"material": "amorphous SiO₂/largely crystalline HfO₂ with an oxide layer of 75% Ba and 25% Ga", "family": "dipole layers between amorphous silica and largely crystalline hafnia", "design": {"dopant": "Ba", "codopant": "Ga", "share": 25}, "added_cations_1e14_per_cm2": {"Ba": 5.44, "Ga": 1.81}, "method": "Learned potentials made this structure. NEP89 quenched the two films, and PET-MAD relaxed them, and then, with every mass set to 25 u, melted the middle of the stack at 5000 K, held it at 3200 K for 4.5 ps, cooled it to 1400 K in 9 ps and then to 100 K, and relaxed it. r²SCAN at 500 eV (PAW, Γ point, dipole correction) then relaxed it for up to 12 steps, towards 0.12 eV/Å. Atoms tagged 0 stayed where the potentials put them, and those tagged 2 moved as one body. The undoped stacks' and crystalline oxides' values were calculated beforehand in the DFT code, with the same PAW files. A threshold shift is the vacuum step of a blank, which is the same stack with a layer of HfO₂, less this stack's.", "check_against_measurements": "This method missed its check: for six elements, differences between mean shifts were 0.32 V off, where 0.25 was allowed and predicting no change gives 0.44. That supports a large change's direction, and not its size. The other quantities are unchecked. No measured shift was compared for Ba. No measured shift was compared for Ga.", "limits": "There is no silicon channel, gate metal or fixed charge, and the layer was put at the interface by hand. The potentials have no explicit long-range electrostatics. PET-MAD's energies favour large dipoles more than r²SCAN's do, so it probably exaggerates differences between layers. The slab's free faces can set its gap. The melt's height is fixed by an assumed volume for each oxide, which the added thickness mostly repeats.", "note": "This is one small glass. Its step scatters from glass to glass by 0.6 to 1.2 V, depending on the layer, so only the mean of many is a prediction. A state's shares are as the DFT code divides it among the atoms, and another division would give other shares.", "zero_of_the_shifts": "The blank only adds HfO₂ to HfO₂, which should shift nothing, yet its vacuum step lies 0.26 ± 0.05 V from that of the stack with no layer, for an unknown cause. So the zero of these shifts is unsure by about that much, and those from the blank were mostly more negative than the measured ones.", "threshold_shift_of_all_cells_V": {"mean": -0.986, "standard_error": 0.088, "cells": 128, "mean_from_the_stack_with_no_layer": -0.721}, "r2SCAN": {"vacuum_step_hafnia_less_silica_eV": -0.951, "slab_gap_eV": 3.533, "highest_filled_state_shares": {"O": 0.91, "Si": 0.05, "Hf": 0.0, "Ba": 0.05, "Ga": 0.0}, "lowest_empty_state_shares": {"O": 0.51, "Si": 0.01, "Hf": 0.36, "Ba": 0.11, "Ga": 0.01}, "threshold_shift_V": -0.694, "largest_force_left_eV_per_angstrom": 0.048, "dopants": {"Ba": {"effective_coordination_number": 5.73, "oxygen_bond_angstrom": 2.726, "share_of_its_oxygens_on_Si": 0.65, "share_of_its_oxygens_on_Hf": 0.45}, "Ga": {"effective_coordination_number": 3.97, "oxygen_bond_angstrom": 1.843, "share_of_its_oxygens_on_Si": 0.25, "share_of_its_oxygens_on_Hf": 0.75}}, "Si_O_Si_bridges": 42, "oxygens_on_one_Si": 12, "O_O_bonds": 0}, "structure_from_the_learned_potentials": {"cell_angstrom": [10.5, 10.5, 29.0], "elements": "O O O O O O Si Si Si O O O Si O Si Si Si Si O O O O O Si O O O Si O O Si O O O Si O O O Si O O Si O O O O O Si Si O Si O O O O O Si O O Si O Si O Si Si Si O O Si O O O O Hf Hf O Hf Hf O O Hf O O O Hf O O O O O O O Hf O Hf O O O O O Hf Hf O O O Hf Hf Hf O Hf O Hf O O O Hf O Hf O O O O O Hf O O O O O Hf O O Hf O Hf O O O Hf O O Hf Hf O Ba O Ba O Ba Ba Ba O O O O Ga O Ba O O Ga", "tags": "11001100000011010001100001110101101101101100000100001011100001010101011112222112122221212122212121222122211211112112121221211112221211111111221211111111111111111", "positions_angstrom": [[1.794, 6.703, 11.842], [3.97, 5.679, 10.793], [2.245, 6.961, 5.872], [9.739, 0.756, 5.086], [2.08, 4.148, 10.732], [7.815, 1.935, 11.468], [4.377, 3.445, 6.654], [8.325, 4.834, 6.434], [2.793, 5.748, 6.8], [3.972, 4.904, 6.021], [1.731, 2.239, 8.724], [9.006, 8.667, 5.413], [4.839, 2.416, 13.201], [2.638, 9.902, 11.798], [6.05, 4.673, 8.662], [9.314, 5.316, 14.06], [5.438, 9.182, 6.49], [8.047, 7.608, 6.21], [8.058, 1.578, 6.856], [5.598, 3.297, 12.072], [4.086, 8.135, 10.175], [2.16, 9.079, 7.623], [0.265, 2.458, 6.662], [9.608, 6.411, 8.445], [4.755, 3.789, 8.214], [6.746, 3.636, 9.648], [7.073, 9.809, 10.004], [2.11, 0.851, 12.395], [3.973, 8.956, 5.814], [7.895, 4.6, 11.501], [6.451, 1.424, 6.734], [9.34, 3.936, 14.961], [2.919, 4.696, 13.148], [10.213, 9.863, 7.293], [9.461, 4.745, 11.086], [10.191, 3.494, 10.269], [1.187, 9.284, 5.215], [5.73, 6.199, 9.178], [3.77, 4.896, 14.549], [9.506, 5.06, 7.546], [9.409, 6.031, 10.027], [2.614, 5.38, 11.687], [5.422, 9.258, 8.133], [1.712, 4.614, 7.272], [3.032, 2.526, 6.54], [6.487, 8.022, 6.084], [5.645, 2.652, 6.022], [4.156, 6.66, 9.521], [9.346, 2.083, 5.996], [3.34, 6.514, 8.113], [2.411, 8.58, 6.087], [6.914, 4.845, 7.281], [1.226, 0.618, 13.674], [8.411, 7.38, 7.819], [0.432, 9.495, 9.696], [3.44, 1.772, 12.728], [1.264, 2.897, 10.211], [0.404, 7.352, 8.216], [8.251, 6.157, 5.497], [1.647, 2.975, 7.294], [6.047, 0.08, 5.93], [4.044, 9.464, 11.128], [5.942, 1.275, 8.267], [7.0, 3.234, 11.218], [10.173, 9.781, 5.672], [5.83, 10.409, 9.206], [8.738, 3.546, 5.512], [4.566, 0.184, 10.204], [0.667, 8.96, 8.236], [4.807, 6.105, 14.323], [1.292, 1.633, 11.202], [4.621, 3.416, 14.52], [2.111, 1.774, 20.07], [2.154, 4.478, 22.382], [9.151, 4.472, 22.388], [0.402, 0.336, 22.09], [0.407, 7.061, 23.484], [7.456, 8.095, 19.85], [5.633, 9.445, 20.17], [7.405, 5.587, 22.103], [9.125, 10.436, 18.542], [7.405, 0.338, 22.097], [5.656, 5.917, 23.914], [0.386, 3.058, 21.899], [3.903, 1.808, 23.483], [2.307, 6.83, 20.017], [2.152, 0.668, 23.9], [4.03, 4.058, 18.229], [5.651, 3.106, 23.868], [2.17, 9.381, 20.208], [2.162, 8.361, 23.846], [3.921, 8.31, 21.895], [0.398, 1.809, 23.482], [3.675, 9.214, 14.881], [3.912, 7.063, 23.483], [2.797, 4.923, 15.827], [9.158, 8.358, 23.86], [5.803, 1.248, 13.8], [2.158, 5.921, 23.906], [2.145, 3.108, 23.849], [5.657, 9.723, 22.379], [0.571, 7.859, 19.659], [9.154, 0.663, 23.908], [3.906, 0.338, 22.088], [5.662, 8.359, 23.858], [7.299, 2.99, 19.73], [5.708, 0.226, 18.531], [5.657, 4.472, 22.391], [3.802, 9.337, 18.159], [3.944, 2.778, 19.795], [2.204, 4.28, 20.175], [5.577, 5.407, 18.314], [5.648, 0.663, 23.906], [3.912, 1.253, 18.444], [3.947, 6.652, 18.09], [7.401, 1.809, 23.49], [7.619, 1.358, 18.377], [9.153, 9.722, 22.381], [5.728, 1.692, 20.004], [9.16, 5.916, 23.912], [3.911, 3.059, 21.902], [0.342, 9.376, 18.3], [3.909, 5.585, 22.098], [1.981, 0.299, 18.702], [5.682, 4.247, 20.234], [5.865, 6.901, 19.69], [9.142, 7.096, 19.609], [9.144, 3.106, 23.866], [7.399, 3.056, 21.905], [2.155, 9.727, 22.375], [8.994, 9.69, 20.301], [0.403, 5.584, 22.097], [3.939, 7.999, 19.678], [2.066, 0.545, 16.696], [0.524, 3.088, 19.714], [9.153, 3.821, 20.159], [5.45, 0.166, 16.392], [0.02, 1.405, 18.672], [2.32, 5.417, 18.311], [6.755, 8.368, 14.434], [0.401, 8.309, 21.898], [7.409, 7.063, 23.49], [5.45, 9.783, 14.264], [7.411, 8.307, 21.9], [1.221, 2.708, 15.369], [10.111, 6.485, 14.808], [6.95, 7.487, 11.454], [7.444, 9.252, 18.187], [9.184, 0.714, 9.77], [9.273, 5.705, 17.211], [1.373, 8.139, 13.782], [5.085, 9.169, 12.346], [0.878, 6.765, 17.995], [10.056, 5.062, 12.561], [7.712, 5.719, 13.93], [3.615, 10.143, 16.438], [0.824, 3.997, 17.959], [7.071, 2.885, 15.627], [7.12, 4.018, 18.054], [6.534, 6.122, 16.698], [6.448, 6.63, 14.95]]}, "structure_after_r2SCAN": {"cell_angstrom": [10.5, 10.5, 29.0], "elements": "O O O O O O Si Si Si O O O Si O Si Si Si Si O O O O O Si O O O Si O O Si O O O Si O O O Si O O Si O O O O O Si Si O Si O O O O O Si O O Si O Si O Si Si Si O O Si O O O O Hf Hf O Hf Hf O O Hf O O O Hf O O O O O O O Hf O Hf O O O O O Hf Hf O O O Hf Hf Hf O Hf O Hf O O O Hf O Hf O O O O O Hf O O O O O Hf O O Hf O Hf O O O Hf O O Hf Hf O Ba O Ba O Ba Ba Ba O O O O Ga O Ba O O Ga", "tags": "11001100000011010001100001110101101101101100000100001011100001010101011112222112122221212122212121222122211211112112121221211112221211111111221211111111111111111", "positions_angstrom": [[1.83, 6.674, 11.86], [3.97, 5.636, 10.727], [2.245, 6.961, 5.872], [9.739, 0.756, 5.086], [2.116, 4.058, 10.859], [7.953, 2.026, 11.503], [4.377, 3.445, 6.654], [8.325, 4.834, 6.434], [2.793, 5.748, 6.8], [3.972, 4.904, 6.021], [1.731, 2.239, 8.724], [9.006, 8.667, 5.413], [4.885, 2.31, 13.08], [2.748, 9.847, 11.79], [6.05, 4.673, 8.662], [9.713, 5.061, 13.989], [5.438, 9.182, 6.49], [8.047, 7.608, 6.21], [8.058, 1.578, 6.856], [5.612, 3.246, 11.964], [4.034, 8.129, 10.092], [2.16, 9.079, 7.623], [0.265, 2.458, 6.662], [9.608, 6.411, 8.445], [4.755, 3.789, 8.214], [6.799, 3.635, 9.614], [7.164, 9.877, 9.915], [2.127, 0.769, 12.34], [3.973, 8.956, 5.814], [7.936, 4.65, 11.454], [6.451, 1.424, 6.734], [9.964, 3.681, 14.831], [3.171, 4.8, 13.152], [10.213, 9.863, 7.293], [9.509, 4.691, 11.016], [10.236, 3.478, 10.149], [1.187, 9.284, 5.215], [5.745, 6.2, 9.162], [4.142, 4.86, 14.47], [9.506, 5.06, 7.546], [9.455, 6.026, 10.016], [2.674, 5.368, 11.697], [5.422, 9.258, 8.133], [1.712, 4.614, 7.272], [3.032, 2.526, 6.54], [6.487, 8.022, 6.084], [5.645, 2.652, 6.022], [4.166, 6.649, 9.502], [9.346, 2.083, 5.996], [3.34, 6.514, 8.113], [2.411, 8.58, 6.087], [6.914, 4.845, 7.281], [1.245, 0.463, 13.604], [8.411, 7.38, 7.819], [0.385, 9.496, 9.689], [3.397, 1.783, 12.702], [1.299, 2.865, 10.224], [0.404, 7.352, 8.216], [8.251, 6.157, 5.497], [1.647, 2.975, 7.294], [6.047, 0.08, 5.93], [4.125, 9.41, 11.076], [5.942, 1.275, 8.267], [7.056, 3.265, 11.192], [10.173, 9.781, 5.672], [5.86, 10.417, 9.18], [8.738, 3.546, 5.512], [4.622, 0.177, 10.199], [0.667, 8.96, 8.236], [5.329, 5.907, 14.316], [1.291, 1.553, 11.159], [4.749, 3.272, 14.433], [2.786, 1.677, 19.719], [2.826, 4.39, 22.002], [9.823, 4.384, 22.008], [1.074, 0.248, 21.71], [1.079, 6.973, 23.103], [8.091, 8.012, 19.472], [6.32, 9.374, 19.815], [8.077, 5.499, 21.723], [9.778, 10.322, 18.141], [8.077, 0.25, 21.717], [6.328, 5.83, 23.534], [1.058, 2.97, 21.519], [4.575, 1.72, 23.103], [2.931, 6.752, 19.666], [2.824, 0.58, 23.52], [4.689, 3.97, 17.848], [6.322, 3.018, 23.488], [2.813, 9.292, 19.848], [2.834, 8.273, 23.466], [4.593, 8.222, 21.515], [1.07, 1.722, 23.102], [4.196, 8.98, 14.704], [4.584, 6.975, 23.103], [3.202, 5.008, 15.764], [9.829, 8.27, 23.48], [5.853, 1.094, 13.512], [2.83, 5.833, 23.526], [2.817, 3.02, 23.469], [6.329, 9.635, 21.999], [1.209, 7.763, 19.297], [9.825, 0.575, 23.528], [4.578, 0.25, 21.708], [6.334, 8.272, 23.478], [7.953, 2.896, 19.324], [6.378, 0.132, 18.191], [6.328, 4.384, 22.011], [4.488, 9.237, 17.86], [4.595, 2.698, 19.406], [2.868, 4.178, 19.805], [6.207, 5.352, 18.028], [6.32, 0.575, 23.526], [4.566, 1.166, 18.055], [4.59, 6.562, 17.772], [8.073, 1.721, 23.11], [8.287, 1.263, 18.01], [9.824, 9.634, 22.001], [6.383, 1.611, 19.623], [9.832, 5.828, 23.532], [4.583, 2.971, 21.522], [0.994, 9.268, 17.917], [4.581, 5.497, 21.718], [2.607, 0.206, 18.374], [6.354, 4.16, 19.866], [6.488, 6.817, 19.438], [9.775, 7.003, 19.298], [9.816, 3.018, 23.486], [8.071, 2.968, 21.525], [2.827, 9.639, 21.995], [9.648, 9.615, 19.913], [1.075, 5.496, 21.717], [4.577, 7.885, 19.356], [2.688, 0.405, 16.364], [1.191, 2.978, 19.37], [9.804, 3.743, 19.746], [6.1, -0.001, 16.026], [0.677, 1.287, 18.345], [2.939, 5.329, 17.881], [7.224, 8.144, 13.951], [1.073, 8.221, 21.517], [8.081, 6.975, 23.11], [5.889, 9.601, 14.007], [8.083, 8.219, 21.52], [1.796, 2.584, 15.21], [10.415, 6.339, 14.637], [7.271, 7.587, 11.179], [8.091, 9.172, 17.809], [9.239, 0.819, 9.675], [9.837, 5.467, 17.057], [1.66, 8.107, 13.892], [5.27, 9.036, 12.159], [1.469, 6.661, 17.642], [10.242, 4.862, 12.426], [8.072, 5.213, 14.079], [4.252, 10.032, 16.189], [1.466, 3.859, 17.62], [7.534, 2.72, 15.188], [7.662, 3.885, 17.629], [7.226, 6.345, 16.615], [6.99, 6.517, 14.817]]}, "run_times": ["melt and quench of 2 cells with the learned potential PET-MAD, 64 runs (161 atoms): 2,061 to 5,702 s each on 4 vCPUs (AMD EPYC, Intel Xeon).", "r²SCAN relaxation, 128 runs (161 atoms): 118 to 1,322 s each on 16 vCPUs (AMD EPYC, Intel Xeon).", "HSE06 single point, 4 runs (161 atoms): 533 to 965 s each on 16 vCPUs (AMD EPYC, Intel Xeon)."]}